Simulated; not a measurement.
{"formula": "Ag2CdSiSe3S", "space_group": "Cm", "property": "Seebeck coefficient against doping and temperature", "of": {"carriers": "electrons"}, "method": {"name": "Boltzmann equation at a constant relaxation time, on r²SCAN's bands with spin–orbit coupling and without rVV10", "program": "The DFT code and BoltzTraP2 26.3.1", "known_error": "In our tests on 18 doped crystals with gaps under 1 eV in r²SCAN, it missed 76 measured coefficients by 24 μV/K in the median, and nine in ten by under 100."}, "notes": ["BoltzTraP2 interpolated the bands from 343 k-points that symmetry leaves distinct, and misses further points near the edges by about 1 meV.", "Each mass is that of one parabolic band with as many electrons and the same conductivity or Seebeck coefficient. Those are of the electrons alone, and count the undoped crystal's own among them.", "The values without an axis are for grains of all orientations side by side. In so low a symmetry the axes are the conductivity's principal ones, which are found anew at each doping and temperature.", "While one sign of carrier conducts, the coefficient depends on how the relaxation time changes with energy, and not on its length. The second set of values has scattering in proportion to the density of states, which in doped crystals missed measurements by more, nearly always falling short, and sometimes had the wrong sign.", "The highest power factor is sought among the dopings of 10¹⁷ to 10²¹ per cm³ that give the coefficient the carriers' own sign, and leave the Fermi level within 0.5 eV of the gap.", "Doping only moves the Fermi level in the static crystal's bands, which is crude at 10²¹ per cm³. Phonon drag and polarons are left out, and whether the crystal can be so doped or so heated isn't calculated.", "The remaining notes are on the crystal's structure and ground state.", "r²SCAN+rVV10 puts Cu's and Ag's filled d levels too high, so such a compound's gap is typically 0.6 to 1.1 eV too narrow, and can close."], "caution": "Some of these results are doubtful; see the notes after them.", "values": {"net_doping_per_cm3": [1e+18, 1e+19, 1e+20, 1e+21], "seebeck_coefficient_microvolt_per_K": {"300 K": [-256, -96, -27, null], "600 K": [-348, -166, -53, null], "900 K": [-400, -217, -80, null]}, "seebeck_coefficient_with_scattering_by_density_of_states_microvolt_per_K": {"300 K": [-205, -59, -7, null], "600 K": [-290, -114, -15, null], "900 K": [-341, -156, -27, null]}, "seebeck_coefficient_by_axis_microvolt_per_K": {"best conducting": {"300 K": [-256, -96, -27, null], "600 K": [-348, -166, -53, null], "900 K": [-401, -217, -80, null]}, "second": {"300 K": [-256, -96, -27, null], "600 K": [-347, -166, -53, null], "900 K": [-397, -216, -79, null]}, "third": {"300 K": [-257, -97, -27, null], "600 K": [-349, -167, -54, null], "900 K": [-404, -218, -80, null]}}, "conductivity_over_relaxation_time_1e18_per_ohm_m_s": {"300 K": [0.17, 1.6, 11, null], "600 K": [0.16, 1.5, 11, null], "900 K": [0.15, 1.4, 11, null]}, "conductivity_over_relaxation_time_by_axis_1e18_per_ohm_m_s": {"best conducting": {"300 K": [0.19, 1.7, 12, null], "600 K": [0.17, 1.6, 12, null], "900 K": [0.16, 1.5, 12, null]}, "second": {"300 K": [0.18, 1.6, 12, null], "600 K": [0.16, 1.5, 11, null], "900 K": [0.15, 1.4, 11, null]}, "third": {"300 K": [0.15, 1.4, 9.9, null], "600 K": [0.14, 1.3, 9.7, null], "900 K": [0.13, 1.2, 9.4, null]}}, "undoped_seebeck_coefficient_microvolt_per_K": {"600 K": -555, "900 K": -385}, "undoped_seebeck_coefficient_with_scattering_by_density_of_states_microvolt_per_K": {"600 K": -770, "900 K": -506}, "undoped_seebeck_coefficient_by_axis_microvolt_per_K": {"best conducting": {"600 K": -390, "900 K": -279}, "second": {"600 K": -581, "900 K": -408}, "third": {"600 K": -766, "900 K": -504}}, "undoped_conductivity_over_relaxation_time_1e18_per_ohm_m_s": {"600 K": 0.0006, "900 K": 0.023}, "undoped_conductivity_over_relaxation_time_by_axis_1e18_per_ohm_m_s": {"best conducting": {"600 K": 0.00069, "900 K": 0.026}, "second": {"600 K": 0.00065, "900 K": 0.025}, "third": {"600 K": 0.00046, "900 K": 0.018}}, "undoped_carriers_of_each_sign_per_cm3": {"600 K": 3300000000000000.0, "900 K": 1.4e+17}, "fermi_level_above_the_conduction_band_bottom_eV": {"300 K": [-0.01, 0.1, 0.39, null], "600 K": [-0.08, 0.07, 0.39, null], "900 K": [-0.17, 0.03, 0.37, null]}, "conductivity_mass_in_electron_masses": {"300 K": [0.16, 0.18, 0.25, null], "600 K": [0.18, 0.19, 0.26, null], "900 K": [0.2, 0.2, 0.26, null]}, "seebeck_mass_in_electron_masses": {"300 K": [0.15, 0.16, 0.19, null], "600 K": [0.16, 0.17, 0.19, null], "900 K": [0.17, 0.17, 0.2, null]}, "highest_power_factor_over_relaxation_time_1e10_W_per_m_K2_s": {"300 K": 1.5, "600 K": 4.2, "900 K": 7.6}, "doping_at_that_power_factor_per_cm3": {"300 K": 5e+18, "600 K": 2e+19, "900 K": 3e+19}, "seebeck_coefficient_at_that_power_factor_microvolt_per_K": {"300 K": -132, "600 K": -136, "900 K": -135}, "gap_of_these_bands_eV": 0.92}, "structure": {"cell": {"a": 8.05, "b": 8.149, "c": 7.134, "beta": 123.69}, "sites": [["Ag", "4b", 0, 0.2303, 0], ["Cd", "2a", 0.5122, 0, 0.4839], ["Si", "2a", 1.0114, 0, 0.4836], ["Se", "2a", 0.6703, 0, 0.2408], ["Se", "4b", 0.1157, 0.2221, 0.7178], ["S", "2a", 0.1257, 0, 0.2758]], "relaxed_in": "r²SCAN+rVV10", "starting_structure": "a calculated one from the Open Quantum Materials Database"}, "ground_state": {"method": "r²SCAN+rVV10", "program": "dft", "energy_above_hull_meV_per_atom": 43, "magnetic_order": "none"}, "notes_on_the_results": {"notes": ["The bands have a gap of 0.92 eV, against a gap of 0.94 eV without spin–orbit coupling.", "Within 0.3 eV of their bottom, the conduction bands have minima at Γ (one valley).", "The undoped values hang on the gap, and the coefficient above all on the assumption that electrons and holes have the same relaxation time. At 600 K they hold only for a perfect crystal, since a real one's defects can outnumber so few carriers. At 600 K the coefficient can be tens of μV/K off, since the sums count no state over 18 kT from the Fermi level. At 300 K the gap is too wide for the sums to give them.", "A null Seebeck coefficient at one doping is where the Fermi level would lie over 0.5 eV beyond the gap, which wasn't calculated."]}, "run_times": {"this_property": ["r²SCAN single point, 2 runs (8 atoms): 14 s (60 k-points) and 16 s (200 k-points) on 4 vCPUs.", "r²SCAN single point with band energies, 2 runs (8 atoms, 128 k-points): 15 s (bands at 10 k-points) and 46 s (bands at 173 k-points) on 4 vCPUs (Intel Xeon).", "r²SCAN+SOC single point with band energies, 4 runs (8 atoms, 100 k-points): from 29 s (bands at 33 k-points) to 50 s (bands at 119 k-points) on 16 vCPUs (AMD EPYC), summing to 2.8 min.", "BoltzTraP2, band interpolation and Boltzmann transport (8 atoms, 8 bands, 343 irreducible k-points): 19 s on 4 vCPUs (AMD EPYC).", "BoltzTraP2, band interpolation and search for valleys (8 atoms, 8 bands, 343 irreducible k-points): 16 s on 4 vCPUs (AMD EPYC).", "Together these used 53 vCPU-minutes."]}}